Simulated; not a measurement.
{"material": "amorphous Si₄₈Se₅₂", "nominal_atomic_percent": {"Se": 52.0, "Si": 48.0}, "how_its_cells_were_made": "A learned potential (a NEP) cooled 6 melts of about 100 atoms (starting temperature 1200 K) at 0.7 K/ps, under 0.3 GPa, and another, PET-MAD, annealed them. VASP, in r²SCAN+rVV10 without spin, then relaxed each glass's atoms and volume at 0 K. The melts were cooled under a load, which was chosen to bring six trial glasses near their measured densities. So fast a quench leaves more disorder than a real glass has, and the composition may really crystallise or unmix.", "cell": "Number 2 of 6. One cell's values scatter about the glass's.", "atoms_in_the_cell": {"Se": 52, "Si": 48}, "structure": {"method": "A learned potential's quench, last relaxed in r²SCAN+rVV10 by our DFT code.", "cubic_cell_side_angstrom": 13.856, "positions_angstrom": {"Se": [[5.3, 12.97, 1.12], [9.99, 3.26, 4.87], [8.72, 3.93, 8.58], [11.68, 12.13, 9.14], [1.83, 9.82, 3.56], [7.31, 0.93, 3.34], [1.31, 2.82, 9.91], [2.64, 5.68, 11.3], [13.13, 9.56, 11.47], [3.5, 0.83, 12.11], [4.63, 0.03, 8.61], [10.23, 8.72, 13.56], [2.78, 12.05, 5.8], [4.41, 11.4, 11.57], [4.7, 3.65, 0.11], [7.64, 5.18, 11.93], [1.38, 12.28, 9.98], [11.35, 4.18, 10.54], [1.28, 2.11, 0.25], [13.72, 6.83, 9.24], [2.76, 2.13, 6.04], [12.35, 10.79, 3.3], [6.29, 8.79, 11.87], [12.9, 8.59, 5.7], [10.71, 6.21, 6.69], [13.13, 6.13, 13.05], [8.14, 11.9, 9.72], [1.86, 12.01, 0.49], [8.62, 12.21, 13.72], [3.32, 6.38, 2.94], [6.29, 2.52, 6.28], [3.77, 6.13, 6.34], [2.23, 8.64, 13.79], [9.43, 9.77, 7.09], [9.16, 7.3, 9.96], [6.42, 7.34, 1.52], [0.1, 4.89, 5.59], [9.61, 1.16, 10.05], [9.48, 0.22, 6.64], [4.79, 9.62, 8.31], [6.25, 12.01, 5.43], [6.9, 6.43, 6.99], [0.44, 0.01, 3.4], [4.92, 3.97, 9.15], [12.28, 11.95, 13.77], [7.6, 1.69, 13.29], [10.3, 5.11, 1.37], [7.03, 4.76, 3.54], [5.29, 8.76, 4.71], [9.52, 8.06, 3.81], [13.39, 7.11, 2.63], [12.67, 0.75, 11.66]], "Si": [[1.51, 7.52, 3.71], [12.5, 4.02, 12.5], [6.4, 10.46, 3.62], [4.07, 5.67, 13.14], [2.82, 0.16, 7.22], [1.57, 6.66, 5.92], [5.84, 6.58, 11.88], [8.7, 10.09, 3.04], [11.58, 3.27, 0.68], [9.75, 13.21, 8.72], [11.75, 1.98, 9.95], [4.83, 10.41, 6.19], [3.77, 12.76, 13.32], [6.66, 4.26, 7.71], [0.49, 2.69, 6.13], [1.38, 7.87, 7.88], [10.31, 9.03, 9.09], [2.84, 10.17, 1.5], [13.84, 9.72, 7.5], [8.9, 6.11, 8.03], [13.62, 1.83, 8.42], [10.49, 12.82, 1.06], [2.57, 6.53, 0.82], [8.24, 4.18, 1.7], [13.01, 12.45, 4.73], [6.94, 3.88, 13.65], [12.63, 8.85, 9.33], [8.44, 1.86, 1.56], [11.13, 1.56, 3.82], [7.74, 2.85, 4.53], [0.76, 13.56, 8.19], [8.58, 10.03, 0.66], [5.17, 10.71, 1.57], [3.45, 13.12, 10.44], [3.7, 7.5, 8.22], [10.12, 10.93, 10.41], [10.66, 1.27, 1.53], [0.51, 11.84, 6.58], [4.49, 6.09, 9.99], [13.73, 3.35, 1.73], [0.42, 5.6, 1.15], [13.43, 2.08, 3.92], [6.47, 9.16, 0.29], [11.22, 10.44, 12.43], [10.6, 8.31, 5.83], [0.27, 2.46, 12.03], [10.83, 13.36, 4.92], [10.29, 11.83, 3.22]]}}, "density": {"method": "The volume that VASP's r²SCAN+rVV10 gave after the learned potential's quench.", "known_error": "It was about 4% under the measured density in 32 chalcogenide glasses and films.", "g_per_cm3": 3.4}, "thermal_conductivity": {"method": "Calculated by the harmonic theory of Allen and Feldman, in r²SCAN+rVV10 without spin, by our plane-wave PAW DFT code. That relaxed the cell's atoms again at its volume, to 0.003 eV/Å, and found its force constants by perturbation theory, at 300 eV and Γ. They were interpolated to 4×4×4 wavevectors, with the long-ranged forces of the Born charges. A mode's diffusivity sums its couplings to the others by the heat flux, and we gave that sum's delta function a Gaussian's standard deviation of 0.59 meV, which is four spacings of the lower half of the modes. The modes have Bose–Einstein statistics, and the structure is frozen at every temperature. Anharmonicity, the long free paths of sound waves, any electrons' heat and a film's interfaces are left out.", "known_error": "It usually reads low, and it failed its check on changes. For about 35 chalcogenide glasses and films at room temperature, it gave a median of about 0.75 of the measured value, and 0.6 to 1.15 for eight in ten. Most bulk selenides read about 0.7, as did Ge₂Sb₂Te₅, the best-measured film, while one laboratory's films and two Te-rich glasses mostly read high. It followed the changes among bulk Ge–Ga–Se glasses, but among like tellurides it did worse than assuming none. Other temperatures are unchecked, and many such glasses soften or crystallise below 600 K.", "at_300_k_w_per_m_k": 0.224, "along_x_y_and_z_at_300_k_w_per_m_k": [0.192, 0.198, 0.281], "by_temperature_w_per_m_k": {"100 K": 0.171, "150 K": 0.195, "200 K": 0.209, "250 K": 0.218, "300 K": 0.224, "400 K": 0.23, "500 K": 0.233, "600 K": 0.235}}, "dielectric_response": {"method": "Perturbation theory in r²SCAN+rVV10 by our DFT code, on one shifted k-point, with the ions' part from the harmonic modes at Γ. One soft mode can dominate that part in a cell.", "known_error": "These weren't checked against measurements, and defect levels in a quenched cell's gap can inflate them. In 99 chalcogenide cells the electronic constant was a median 6% above that of a method in VASP, and the static one 9%.", "electronic_dielectric_constant": 6.69, "static_dielectric_constant": 8.85, "mean_born_charges_e": {"Se": -1.32, "Si": 1.43}}, "run_times": ["r²SCAN+rVV10 relaxation, perturbation theory with a field and Allen–Feldman sums in our DFT code (100 atoms): 628 s on 16 vCPUs (AMD EPYC)."]}